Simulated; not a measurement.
{"film": "amorphous In–Zn oxide (In:Zn = 1:5)", "defect": "one added F", "series": "Added F atoms in amorphous In–Zn oxide (In:Zn = 1:5), from site to site", "method": "Plane-wave PAW DFT in our DFT code, at the one k-point (¼, ¼, ¼) and at the film's own fixed lattice. r²SCAN found the structures, with the middle of a smooth cutoff at 330 eV in the searches and then at 540 eV. HSE06, DD-PBE0 and HISS are single points at those structures, at 510 eV. DD-PBE0 has 1/ε∞ = 0.253 of exact exchange, by the film's calculated ε∞, and HISS is a double range-separated hybrid. An even number of electrons was relaxed without spin, and then tested for a lower magnetic state in r²SCAN, but not in the hybrids. \"HSE06, relaxed\" is no single point, but has each structure converged again in HSE06. At each charge DFT relaxed starting structures about the site. Where a first round of those gave a form of the wanted sort, with an even number of electrons, a learned potential proposed more. The lowest form of that sort was taken, which needn't be the lowest in the cell. Where hops were searched, it then settled, step by step, into any lower minimum that it reaches with its charge kept, either over less than 0.2 eV or, if that minimum is no hop away, by a way no higher than its lowest hop. The film wasn't annealed about it. Only the ion F⁻ was searched, between the film's atoms or in the place of an O that it pushes out. The first starts lay within about 3.5 Å of the chosen O, and were followed wherever they relaxed to. A formation energy has the Fermi level at the same method's conduction edge, counts F from ½F₂ at rest, and has Kumagai and Oba's correction for a charge's images. The edges are from a 2×2×2 mesh through Γ. Electrons that spread over more than a quarter of the atoms are the band's, and give no value. Atoms' charges and spins, lengths and harmonic wavenumbers are r²SCAN's, the last with all but the defect's own atoms held. A free energy adds the ideal gases, those atoms' modes and an O₂'s spin states, less the chosen O's three modes for each O of the film that those atoms include or replace, and no other change in the film's vibrations or edges. To see whether the glass itself had relaxed, each of r²SCAN's forms was undone and relaxed, which can miss a gain. A form one hop away wasn't, and may include one. It's the end of a hop that was recorded, and others may end lower. In, Ga and Zn count as bonded to O, F or N within 2.65, 2.35 and 2.5 Å, and to Cl within 0.35 more. Two anions are bonded within 2.1 Å, or 2.3 with Cl. A metal's count of O leaves out an added O₂. Its bond to O is broken or made if it passes that length by 0.15 Å on both sides. Coordinates are in Å from the middle of the defect's anions, or from the O that has most of a lone hole, as are a form's distances to the chosen site and to other forms. The film's change leaves out any atom that is added or taken out, with its bonds.", "film's_making": "The film is modelled by 6 cubic, periodic and stoichiometric cells of 150 atoms, with no surface and no hydrogen of their own. A learned potential cooled each from a melt, at 30 K/ps from 1,900 to 700 K, at no pressure. Most compositions were cooled more slowly, but those like this one then tend to crystallise. 2 more of this film's cells were dropped for beginning to crystallise. r²SCAN relaxed the cells to zero pressure, though a cube keeps a shear stress of about 1 GPa, and aged them: it put a vacancy (neutral, and +2) or a proton at each O, or a hydride beside each metal atom, relaxed, undid that and relaxed again, and kept any form that was over 0.04 eV lower with no O–O or metal–metal bond. A wider search can still find lower ones. A sputtered or ALD film isn't made so, and its structure may differ.", "known_errors": "At 30 sites of ten such defects in three compositions, r²SCAN's search was repeated with up to twice the starts and other random shakes. Of their 55 forms, 51 kept their energy within 0.05 eV. The other four differed by 0.3 to 0.5 eV (20 to 35% of r²SCAN's mean gap), two each way, so a search can miss a lower form. In cells four times as large, relaxed again in r²SCAN at the lower cutoff and with no new search, 55 formation energies moved by 0.13 eV, and 39 levels by 0.12 (root mean squares; both about 9% of that gap). Those of charged added O, of two holes and of two trapped electrons moved by up to 0.5. At the same structures, 16 r²SCAN levels differed in VASP by 0.04 eV, and 47 formation energies by 0.08 (root mean squares; 3 and 6% of that gap).", "lab_check": "No energy or level of this defect in an amorphous film was compared with a measurement, so those and their trends with composition are unchecked. In crystals, the enthalpies of making ZnF₂ and GaF₃ from their metals' oxides and F₂, with O₂ given off, were compared with measured ones, at 298 K and with r²SCAN's harmonic modes. HSE06's were 2.5% off (0.05 eV for each F; a root mean square), within our bar of 0.2 eV, r²SCAN's and DD-PBE0's 3%, and HISS's 6%. HSE06's gap of amorphous InGaZnO₄ is 21% under measured ones, and DD-PBE0's and HISS's are 8 to 9% over.", "cell": {"atoms": "In12 Zn60 O78", "side_Å": 12.24, "film's_density_g/cm³": 5.92}, "site": "cell 3, site 145, an O that was chosen at random, apart from its cell's others", "cell's_gap_eV": {"r²SCAN": 0.87, "HSE06": 1.99, "DD-PBE0": 2.71, "HISS": 2.87, "HSE06, relaxed": 2.01}, "calculated_static_permittivity_in_the_correction": 12.1, "charges": [{"charge": "−1", "starting_structures": "45", "it_is": "a fluoride ion", "its_anions": [{"atom": "F", "its_metals_(and_how_many_O_each_has)": "Zn at 1.99 Å (3 O), Zn at 2.01 Å (3 O), Zn at 2.17 Å (3 O)", "Bader_charge_e": -0.79}], "from_the_chosen_site_Å": 1.88, "film's_change": {"furthest_move": "O by 1.79 Å", "move_over_0.5_Å": "2 O and 4 Zn", "bonds_broken": "7 Zn–O", "bonds_made": "6 Zn–O"}, "atoms_within_3.5_Å_xyz": "F 0.00 0.00 0.00; Zn -1.55 1.25 0.00; Zn 1.50 1.32 -0.21; Zn 0.07 -2.01 -0.82; O 2.67 -0.25 0.16; O -2.30 0.29 -1.48; O 0.58 -2.72 0.86; Zn 1.96 -1.49 1.61; O -0.66 2.96 -0.42; O 1.27 -1.75 -2.25; O 2.04 2.06 1.55; O -2.55 1.36 1.58; Zn -1.31 -2.81 1.49; Zn 2.94 -0.84 -1.66; Zn -2.91 -1.55 -1.12", "its_own_atoms'_wavenumbers_cm⁻¹": [389, 301, 139], "formation_energy_eV": {"r²SCAN": -3.28, "HSE06": -3.44, "DD-PBE0": -3.77, "HISS": -4.28, "HSE06, relaxed": -3.45}, "of_which_the_images'_correction_in_r²SCAN_eV": 0.07, "to_add_for_a_free_energy_eV": {"against": "1 bar of F₂"}}], "notes": ["At charge −1, the film doesn't go back once the defect is undone, but in r²SCAN stays 0.32 eV over where it began."], "note_on_the_runs": "A run of rough relaxations has up to four, with the time of all and the steps of the longest.", "run_times": ["rough r²SCAN relaxations of a search, in our DFT code, 14 runs (150 to 151 atoms): 36 to 1,032 s each on 4 vCPUs (AMD EPYC, Intel Xeon).", "relaxations with a learned potential, and not DFT (151 atoms): 6 s on one shared H100.", "r²SCAN relaxation and single point, in our DFT code, 3 runs (150 to 151 atoms): 123 to 419 s each on 8 vCPUs (AMD EPYC, Intel Xeon).", "single points in HSE06, DD-PBE0, HISS, with the search for lower states, in our DFT code, 2 runs (150 to 151 atoms): 37 to 39 s each on one H100.", "HSE06 relaxation and single point, in our DFT code, 2 runs (150 to 151 atoms): 21 s each on one H100.", "r²SCAN force constants by finite differences, in our DFT code, 2 runs (150 to 151 atoms): 325 to 455 s each on 8 vCPUs (Intel Xeon).", "the molecule F₂ in each method, with its modes, in our DFT code (2 atoms): 143 s on 8 vCPUs (AMD EPYC).", "single points in r²SCAN, HSE06, DD-PBE0, HISS, with the search for lower states, in our DFT code (150 atoms): 119 s on one H100.", "single points in HSE06, with the search for lower states, in our DFT code (150 atoms): 34 s on one H100."]}